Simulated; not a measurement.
{"formula": "CePmS3", "space_group": "Pnma", "property": "Bader charges", "method": {"name": "r²SCAN, with Bader's analysis of the density", "program": "our DFT code", "known_error": "In our tests on ten compounds of lanthanides with 4f in the core, our DFT code's charge on the lanthanide was 0.03 to 0.08 e higher than VASP's, and no other element's differed by more."}, "notes": ["A Bader charge is not an oxidation state: in a salt it's usually smaller, and in an alloy it also counts how the atoms share the space.", "Our own script averages the atoms' charges, and gives any maximum of the density on a bond between two like atoms of a non-metal or metalloid to those atoms.", "The remaining notes are on the crystal's structure and ground state.", "Pm is calculated as trivalent, with its 4f electrons held in the core, so their moment and levels are left out. Its PAW file is pslibrary's, regenerated with an added f projector that was set by agreement with VASP.", "r²SCAN leaves the 4f electron of trivalent Ce at the Fermi level, which can make an insulator a metal. A partly filled 4f shell has several states in r²SCAN, and a calculation can end in one that is up to 0.1 eV per atom above the lowest.", "Beside the open 4f shell of trivalent Ce, Eu or Yb, the gap in r²SCAN usually opens at the 4f levels, and was 4 to 8 times too narrow in our tests on five oxides.", "r²SCAN can choose the wrong magnetic order, or give one to a crystal that really has none."], "caution": "The crystal's structure or ground state is in some doubt; see the notes after the results.", "values": {"mean_charges_e": {"Ce": 1.89, "Pm": 1.95, "S": -1.28}, "mean_basin_volumes_Å3": {"Ce": 19.7, "Pm": 18.2, "S": 27.1}}, "structure": {"cell": {"a": 7.503, "b": 4.068, "c": 15.637}, "sites": [["Ce", "4c", 0.1427, 0.25, 0.2034], ["Pm", "4c", 0.2655, 0.25, 0.956], ["S", "4c", 0.0108, 0.25, 0.3929], ["S", "4c", 0.1486, 0.25, 0.7812], ["S", "4c", 0.374, 0.25, 0.5661]], "relaxed_in": "r²SCAN", "starting_structure": "a calculated one from the Alexandria database"}, "ground_state": {"method": "r²SCAN", "program": "our DFT code", "energy_above_hull_meV_per_atom": 0, "magnetic_order_without_the_4f_moments_of_Pm": "antiferromagnetic"}, "notes_on_the_results": {"notes": ["The remaining notes are on the crystal's structure and ground state.", "Learned potentials relaxed some other structures of this formula and put them higher, and DFT didn't calculate them, so one may still be lower.", "In its magnetic order, a distortion shifts atoms by up to 0.03 Å, which is averaged out in the structure that is given."]}, "run_times": {"this_property": ["Our DFT code, r²SCAN single point with Bader charges (80 atoms, 30 k-points, spin-polarised): 24 min on 16 vCPUs (Intel Xeon)."]}}